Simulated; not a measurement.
{"formula": "K2MnSe2", "space_group": "Ibam", "property": "orbital make-up of the electronic states", "method": {"name": "r²SCAN+rVV10, with Löwdin's projections of the states", "program": "our DFT code", "known_error": "In our tests on 61 crystals, our DFT code and VASP agreed within 0.05 eV on a centre and 1 point on a share nine times in ten, but another choice of orbitals often changes a share by 10 to 60% of itself, and typically moves a centre by 0.1 eV, or by 0.3 for an early metal's d and 0.7 for a metal's p."}, "notes": ["Our DFT code projects the states on free atoms' orbitals, made orthogonal by Löwdin's method, and our own script averages over energy, so counts and shares are approximate.", "A shell's centre is the mean energy of the middle 80% of its filled states, over all its element's atoms, and its marks are the means around their 10% and 90% points. Its count includes its share of the bonds, so a formally empty shell has one too.", "Energies are from the valence-band top, and states are counted down to −12 eV, or −17 for K 3p and Se 4p. A shell may have gaps between its marks, so its centre is a mean and needn't be a level. Weight in a distant band can pull a mark far out, and the centre too.", "The shares of the highest filled and the lowest empty state are means over any states that are degenerate with them. Those within 0.3 eV can differ, since a flatter band nearby can outweigh that state.", "These states are calculated without spin–orbit coupling, which would split Se 4p.", "The remaining notes are on the crystal's structure and ground state.", "Without a U, the gap in r²SCAN+rVV10 of a compound with moments on an open d shell can be several times too narrow.", "r²SCAN+rVV10 can choose the wrong magnetic order, or give one to a crystal that really has none."], "caution": "Some of these results are doubtful; see the notes after them.", "values": {"filled_shells": {"K 3p": {"electrons_per_atom": 6.0, "centre_eV": -13.67, "lower_mark_eV": -13.8, "upper_mark_eV": -13.6}, "Mn 3d": {"electrons_per_atom": 5.4, "centre_eV": -2.24, "lower_mark_eV": -3.2, "upper_mark_eV": -0.4}, "Se 4p": {"electrons_per_atom": 5.2, "centre_eV": -1.72, "lower_mark_eV": -3.3, "upper_mark_eV": -0.3}}, "shares_within_0.3_eV_of_the_valence_band_top_percent": {"Se 4p": 67, "Mn 3d": 29, "the rest": 5}, "shares_within_0.3_eV_of_the_conduction_band_bottom_percent": {"Mn 3d": 21, "Se 4p": 1, "the rest": 78}, "shares_of_the_highest_filled_state_percent": {"Se 4p": 72, "Mn 3d": 24, "the rest": 3}, "shares_of_the_lowest_empty_state_percent": {"Mn 3d": 1, "Se 4p": 1, "the rest": 99}}, "structure": {"cell": {"a": 7.065, "b": 13.13, "c": 6.327}, "sites": [["K", "8j", 0.1634, 0.3543, 0], ["Mn", "4a", 0, 0, 0.25], ["Se", "8j", 0.1981, 0.1061, 0]], "relaxed_in": "r²SCAN+rVV10", "starting_structure": "a measured one from the Crystallography Open Database"}, "ground_state": {"method": "r²SCAN+rVV10", "program": "our DFT code", "energy_above_hull_meV_per_atom": 0, "magnetic_order": "antiferromagnetic"}, "notes_on_the_results": {"notes": ["The highest energy at which K 3p holds most of the states is −13.56 eV, and the next band begins 1.30 eV above that.", "The rest of the states lies in shells that aren't named, such as most elements' outer s, or in no orbital, as between the atoms. At the conduction-band bottom it is so large that the named shells are a poor description. Most metals' empty p shells aren't projected on, so their neighbours' counts and shares take in part of that weight."]}, "run_times": {"this_property": ["Our DFT code, r²SCAN+rVV10 single point with density of states (10 atoms, 5×5×5 k-mesh, 10×10×10 k-mesh for the density of states, spin-polarised): 1.9 min on 16 vCPUs (AMD EPYC)."]}}